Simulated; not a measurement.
{"formula": "Fr3KH4", "space_group": "Cmmm", "property": "spin–orbit splittings at the band edges", "method": {"name": "r²SCAN with spin–orbit coupling", "program": "dft", "known_error": "In our tests on 11 semiconductors with no atom heavier than tellurium, r²SCAN's split-off energies were typically 5% under the measured ones (in Carrier and Wei, arXiv:cond-mat/0403409), while its gaps are usually too narrow, and its spin splittings have had only one test against measurement (Sakano et al., arXiv:1205.3005)."}, "notes": ["The bands, and so the gap, were made self-consistent with spin–orbit coupling, with no atom moved.", "The crystal has an inversion, which with time reversal keeps every level twofold, so no band's spins are split.", "The remaining notes are on the crystal's structure and ground state.", "Nearly all the compounds of Fr from which the hull is built are copies of like elements' compounds, so a missing competing phase is likelier than usual.", "The gap in r²SCAN+rVV10 is typically 20 to 30% too narrow, by our tests."], "structure": {"cell": {"a": 8.86, "b": 12.485, "c": 4.394}, "sites": [["Fr", "2a", 0, 0, 0], ["Fr", "4f", 0.25, 0.25, 0.5], ["K", "2b", 0.5, 0, 0], ["H", "4h", 0.2702, 0, 0.5], ["H", "4i", 0, 0.263, 0]], "relaxed_in": "r²SCAN+rVV10", "starting_structure": "a guess, made by putting other elements into another crystal's structure, with its cell estimated from like compounds, by learned potentials and a fit to DFT's volumes"}, "values": {"r²SCAN_gap_without_the_coupling_eV": 2.07, "r²SCAN_gap_with_the_coupling_eV": 2.02, "valence_top_at": "Γ", "conduction_bottom_at": "Γ", "valence_spin_splitting_meV": 0, "valence_spin_splitting_coefficient_α_eV_Å": 0, "conduction_spin_splitting_meV": 0, "conduction_spin_splitting_coefficient_α_eV_Å": 0}, "ground_state": {"method": "r²SCAN+rVV10", "program": "dft", "energy_above_hull_meV_per_atom": 25, "magnetic_order": "none"}, "notes_on_the_results": {"notes": ["Without the coupling, neither edge is a threefold level that lies clear of the other bands, so no split-off energy is given."]}, "run_times": {"this_property": ["r²SCAN single point, 2 runs (8 atoms): 7 s (48 k-points) and 12 s (144 k-points) on 4 vCPUs (Intel Xeon).", "r²SCAN single point with band energies, 2 runs (8 atoms, 48 k-points): 13 s (bands at 21 k-points) and 23 s (bands at 72 k-points) on 4 vCPUs (Intel Xeon).", "r²SCAN+SOC single point with band energies (8 atoms, 48 k-points, with a search for the band edges over many further k-points): 91 s on 16 vCPUs (Intel Xeon).", "Together these used 28 vCPU-minutes."]}}